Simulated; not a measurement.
{"property": "formation energy and charge levels of a defect in a 2D semiconductor or insulator", "host": "monolayer phosphorene (black phosphorus)", "formula": "P", "defect": "S on a site of P", "symbol": "S_P", "series": ["Atoms on a site of P, in monolayer phosphorene, with what is put in changing", "Monolayers with S on the site of an atom, with the host changing"], "method": "Plane-wave PAW DFT in our DFT code, on a free-standing monolayer that repeats only in its plane, with no symmetry and no vibrations. r²SCAN+rVV10 made 84 rough relaxations in a cell of 48 sites at one k-point, from different sites, remade bonds, random moves and net spins, and from the lowest neutral shapes among 120 relaxations in the learned potential PET-MAD and in another. r²SCAN+rVV10 relaxed the lowest few at each charge in the main cell of 144 sites at Γ, and HSE06, which has no dispersion here, relaxed the lowest few of those, and each charge's shape at the next. r²SCAN+rVV10 also tried HSE06's lowest. rev-vdW-DF2 relaxed only r²SCAN+rVV10's lowest, or failing that HSE06's. Each of these three functionals has its own lattice, which is held. Forces were brought under 0.025 eV/Å. The charges from −2 to +2 were tried. The screened hybrid is a single point on HSE06's structure. It is r²SCAN with a share of exact exchange that follows the sheet's calculated screening, from 7% at short range to 100% at long range. Spin–orbit coupling is only in the values that name it, which are single points with any moment along the normal. Each listed charge's lowest state in the main cell was tested by our DFT code's search for lower electronic states. A charged cell is corrected to a lone defect by our own form of the dielectric-slab correction (after Komsa and others, Phys. Rev. X 4, 031044), with r²SCAN+rVV10's static polarisabilities and the far atoms' potentials.", "lab_check_and_known_error": "This kind missed its lab check for levels, sites and ionisation energies, and passed it for the type of doping. The levels were measured by tunnelling in Mo and W dichalcogenides on substrates, while these sheets are free, and are themselves uncertain by 0.1 to 0.35 eV. With spin–orbit shifts added, HSE06's one-electron levels missed 21 measured depths by 0.30 eV on average (14% of the gap, against a mark of 10%), mostly by being shallower, and ordered 87% of clearly different pairs rightly. Its charge transition levels missed 12 by 0.29 eV (15%), the screened hybrid's by 0.27 (14%), and both ordered only 55% rightly. HSE06 had the measured type of doping in 24 of 26 cases, and the site, shape or spin in 10 of 14, some of them measured on thicker crystals, and two hosts' ionisation energies missed by 3% on average. Before doubtful measurements were set aside those were 25 of 29, 10 of 15 and, for three hosts, 6%. No formation energy was checked against a measurement. In r²SCAN+rVV10, and mostly in Mo and W dichalcogenides, a cell about twice as large moved formation energies and levels by 0.02 eV on average (under 1% of the mean energy or gap), though a shallow carrier's can move by 0.2. In that functional VASP repeated 49 formation energies to 0.02 eV on average (0.7% of their mean size), and 99 levels to under 0.01 eV (0.3% of the gap). In 59 cases from across this kind, a search with three times the starts found an HSE06 state that was over 0.1 eV lower (4% of a typical gap) at 10 of 195 charges, by up to 0.85 eV, though at none in a Mo or W dichalcogenide.", "definitions": "A defect counts as named while its guests stay near their sites and no other atom leaves its own by most of a bond. Other defects of the same atoms, such as swaps, weren't searched in full. Charge transition levels are thermodynamic, between the lowest shapes and spins found at each charge, and include the weakly screened energy of charging a sheet in vacuum. Of the band gaps, only the screened hybrid's and G₀W₀'s have that energy too, so a level just beyond another method's edge (a negative depth) can be inside a free sheet's gap. The screened hybrid's depths can be a few tenths of an eV too large, as its gap is mostly wider than G₀W₀'s and lacks spin–orbit coupling. A substrate or a dielectric would narrow the gap, and make donors and acceptors shallower. A carrier spreads over the cell if its mean weight on the outer half of the atoms is over 60% of that on all. A charge that is only such a carrier isn't counted, and a method that doesn't hold a charge has no value for its levels. A defect that is positive at mid-gap acts as a donor, and one that is negative as an acceptor, while a neutral one may still be a deep trap. There two charges are given where a level lies within 0.1 eV, and a neutral defect's spread carrier counts as given up. The screening length is 2π times the in-plane polarisability. One-electron levels are Kohn–Sham eigenvalues above that method's valence band, aligned by the far atoms with no charge correction. They're among the ten bands on either side of the last filled one, less those that spread over the cell. Without spin or spin–orbit coupling each holds two electrons. HSE06's solid reservoirs have r²SCAN+rVV10's cells, which are scaled to its own minimum unless they hold layers, chains or molecules. In a limit that is rich in one of the host's elements, the monolayer sets the other's, and no further compound is considered. A method in which the monolayer is unstable against its elements has no such limits. Heights count from the bent sheet, and nearest atoms are in Å from the defect's middle, with z along the normal. Moments are Hirshfeld's. A small v is a vacancy.", "notes": ["At the charge +2, r²SCAN+rVV10 didn't hold a further hole at the defect.", "In r²SCAN+rVV10 the level to the charge -2 lies well inside the conduction band, and isn't listed.", "In HSE06 the charge -1 is stable over less than 0.15 eV, which is within the method's error."], "host_values": {"lattice_constants_Å": {"HSE06": [3.284, 4.583], "r²SCAN+rVV10": [3.288, 4.587], "rev-vdW-DF2": [3.309, 4.541]}, "bonds_in_HSE06_Å": {"P–P": [2.2, 2.23]}, "band_gap_eV": {"HSE06": 1.6, "screened hybrid": 2.15, "r²SCAN+rVV10": 1.03, "rev-vdW-DF2": 0.78, "r²SCAN+rVV10 with spin–orbit coupling": 1.03, "G₀W₀ from r²SCAN, on HSE06's structure": 2.18}, "valence_band_from_the_vacuum_eV": {"HSE06": -5.46, "screened hybrid": -5.76, "r²SCAN+rVV10": -5.2, "rev-vdW-DF2": -5.16, "r²SCAN+rVV10 with spin–orbit coupling": -5.2}, "static_screening_length_in_r²SCAN+rVV10_Å": 32.4}, "formation_energy_when_neutral_eV": {"from α-S and black P": {"HSE06": 0.93, "r²SCAN+rVV10": 0.8, "rev-vdW-DF2": 0.7}, "with P from the monolayer itself": {"HSE06": 0.94, "r²SCAN+rVV10": 0.89, "rev-vdW-DF2": 0.81}}, "charge_with_the_Fermi_level_at_mid_gap": {"HSE06": "0", "screened hybrid": "0", "r²SCAN+rVV10": "0", "rev-vdW-DF2": "0"}, "charges_stable_within_the_gap": {"HSE06": [1, 0, -1], "screened hybrid": [1, 0, -1]}, "charge_transition_levels": [{"transition": "(+1/0)", "from_the_vacuum_eV": {"HSE06": -5.15, "screened hybrid": -5.22, "r²SCAN+rVV10": -5.19, "rev-vdW-DF2": -5.18, "r²SCAN+rVV10 with spin–orbit coupling": -5.19}, "above_the_valence_band_eV": {"HSE06": 0.31, "screened hybrid": 0.54, "r²SCAN+rVV10": 0.0, "rev-vdW-DF2": -0.02, "r²SCAN+rVV10 with spin–orbit coupling": 0.0}, "below_the_conduction_band_eV": {"HSE06": 1.28, "screened hybrid": 1.62, "r²SCAN+rVV10": 1.03, "rev-vdW-DF2": 0.8, "r²SCAN+rVV10 with spin–orbit coupling": 1.03}}, {"transition": "(0/-1)", "from_the_vacuum_eV": {"HSE06": -3.9, "screened hybrid": -3.96, "r²SCAN+rVV10": -4.06, "rev-vdW-DF2": -4.26, "r²SCAN+rVV10 with spin–orbit coupling": -4.06}, "above_the_valence_band_eV": {"HSE06": 1.56, "screened hybrid": 1.8, "r²SCAN+rVV10": 1.14, "rev-vdW-DF2": 0.89, "r²SCAN+rVV10 with spin–orbit coupling": 1.14}, "below_the_conduction_band_eV": {"HSE06": 0.04, "screened hybrid": 0.35, "r²SCAN+rVV10": -0.11, "rev-vdW-DF2": -0.11, "r²SCAN+rVV10 with spin–orbit coupling": -0.11}}], "agreement_of_the_methods": "HSE06, r²SCAN+rVV10 and rev-vdW-DF2 agree on the sign of the formation energy from the elements, and span 0.23 eV, or 25% of the largest. HSE06, screened hybrid, r²SCAN+rVV10 and rev-vdW-DF2 agree on its charge at mid-gap. From the vacuum, the 4 functionals' (+1/0) levels span 0.07 eV, or 4% of HSE06's gap. From the vacuum, the 4 functionals' (0/-1) levels span 0.36 eV, or 23% of HSE06's gap.", "states": [{"charge": 1, "method": "HSE06", "net_spin_μB": 0, "structure": "One S lies 0.11 Å inwards and 0.10 Å sideways from a site of P, with 3 P at 2.19 (×2) and 2.27 Å.", "Bader_charges_e": ["S -0.58"], "one_electron_levels_in_the_gap_eV": {"HSE06": ["1.19: empty, 89% on P, 11% on S", "1.51: empty, 96% on P", "1.58: empty, 93% on P, 7% on S"], "r²SCAN+rVV10 with spin–orbit coupling": ["0.65 (×2): empty"]}, "charge_correction_eV": 0.61, "nearest_atoms": ["S 0.00 0.00 0.91", "P 1.66 1.41 1.02", "P -1.66 1.41 1.02", "P 0.00 -0.97 -1.14", "P 3.27 -0.11 1.02", "P -3.27 -0.11 1.02", "P 1.63 2.21 -1.07", "P -1.63 2.21 -1.07"]}, {"charge": 0, "method": "HSE06", "net_spin_μB": 1, "structure": "One S lies 0.22 Å outwards and 0.25 Å sideways from a site of P, with 2 P at 2.14 Å. From it, that site's other neighbours are 1 P at 3.06 Å. The sheet bends by 0.1 Å across the cell.", "largest_moments_μB": ["P 0.49", "S 0.08", "P 0.07", "P 0.07"], "Bader_charges_e": ["S -0.64"], "one_electron_levels_in_the_gap_eV": {"HSE06": ["0.18: up, filled, 92% on P, 8% on S", "1.31: down, empty, 95% on P, 5% on S"], "r²SCAN+rVV10 with spin–orbit coupling": ["0.17: filled", "0.81: empty"]}, "nearest_atoms": ["S 0.00 0.00 1.27", "P 1.68 1.33 1.22", "P -1.68 1.33 1.22", "P 0.00 -1.33 -1.49", "P 3.22 -0.27 1.09", "P -3.22 -0.27 1.09", "P 1.62 2.04 -0.90", "P -1.62 2.04 -0.90"], "next_states_found": [{"higher_by_eV": {"HSE06": 0.14}, "net_spin_μB": 1, "structure": "One S lies 0.10 Å inwards and 0.22 Å sideways from a site of P, with 2 P at 2.13 and 2.15 Å. From it, that site's other neighbours are 1 P at 2.83 Å. The sheet bends by 0.2 Å across the cell."}]}, {"charge": -1, "method": "HSE06", "net_spin_μB": 0, "structure": "One S lies 0.43 Å outwards and 0.31 Å sideways from a site of P, with 2 P at 2.14 Å. From it, that site's other neighbours are 1 P at 3.27 Å. The sheet bends by 0.2 Å across the cell.", "Bader_charges_e": ["S -0.64"], "one_electron_levels_in_the_gap_eV": {"HSE06": ["1.02: filled, 96% on P, 5% on S"], "r²SCAN+rVV10 with spin–orbit coupling": ["0.72 (×2): filled"]}, "charge_correction_eV": 0.62, "nearest_atoms": ["S 0.00 0.00 1.52", "P 1.69 1.28 1.29", "P -1.69 1.28 1.29", "P 0.00 -1.35 -1.46", "P -3.20 -0.35 1.12", "P 3.20 -0.35 1.12", "P 1.60 1.94 -0.85", "P -1.60 1.94 -0.85"], "next_states_found": [{"higher_by_eV": {"HSE06": 0.02}, "net_spin_μB": 0, "structure": "One S lies 0.47 Å sideways from a site of P, with 2 P at 2.11 and 2.13 Å. From it, that site's other neighbours are 1 P at 3.13 Å. The sheet bends by 0.2 Å across the cell."}]}], "lowest_neutral_shapes_of_the_search": [{"method": "r²SCAN+rVV10, roughly, in the small cell", "above_the_lowest_eV": 0.0, "net_spin_μB": 1, "structure": "One S lies 0.22 Å outwards and 0.26 Å sideways from a site of P, with 2 P at 2.15 Å. From it, that site's other neighbours are 1 P at 3.08 Å."}, {"method": "r²SCAN+rVV10, roughly, in the small cell", "above_the_lowest_eV": 0.1, "net_spin_μB": 1, "structure": "One S lies 0.12 Å inwards and 0.19 Å sideways from a site of P, with 2 P at 2.13 and 2.17 Å. From it, that site's other neighbours are 1 P at 2.79 Å."}, {"method": "r²SCAN+rVV10, roughly, in the small cell", "above_the_lowest_eV": 0.57, "net_spin_μB": 1, "structure": "One P lies 0.79 Å inwards and 0.78 Å sideways from a site of P, with 1 S at 2.13 Å and 2 P at 2.19 and 2.22 Å. One S lies 0.89 Å outwards and 1.22 Å sideways from a site of P, with 2 P at 2.12 Å. From it, that site's other neighbours are 1 P at 4.15 Å. Those two sites are 2.21 Å apart, in one plane of atoms. The sheet bends by 0.2 Å across the cell."}, {"method": "r²SCAN+rVV10, roughly, in the small cell", "above_the_lowest_eV": 0.7, "net_spin_μB": 1, "structure": "One P lies 0.17 Å outwards and 1.22 Å sideways from a site of P, with 1 S at 2.12 Å and 2 P at 2.24 and 2.31 Å. From it, that site's other neighbours are 1 P at 3.66 Å. One S lies 0.07 Å outwards and 0.60 Å sideways from a site of P, with 2 P at 2.12 Å. From it, that site's other neighbours are 1 P at 3.30 Å. Those two sites are 2.20 Å apart, in one plane of atoms. The sheet bends by 0.2 Å across the cell."}], "run_times": ["r²SCAN+rVV10 single point in our DFT code (48 atoms): 12 s on 4 vCPUs (AMD EPYC).", "r²SCAN+rVV10 rough relaxations of the search, up to eight in turn, in our DFT code, 18 runs (48 atoms): 45 to 1,067 s each on 4 vCPUs (AMD EPYC, Intel Xeon).", "relaxations with a learned potential, and not DFT (48 atoms): 8 s on one shared H100.", "relaxations with the learned potential PET-MAD, and not DFT (48 atoms): 80 s on 16 vCPUs (Intel Xeon).", "r²SCAN+rVV10 single point in our DFT code, 5 runs (144 atoms): 32 to 124 s each on 16 vCPUs (AMD EPYC).", "r²SCAN+rVV10 relaxation in our DFT code, 14 runs (144 atoms): 123 to 487 s each on 16 vCPUs (AMD EPYC, Intel Xeon).", "HSE06 single point in our DFT code (144 atoms): 13 s on one H200.", "HSE06 relaxation in our DFT code, 3 runs (144 atoms): 16 to 29 s each on one H100.", "HSE06 relaxation in our DFT code, 7 runs (144 atoms): 13 to 26 s each on one H200.", "HSE06 search for a lower electronic state in our DFT code, 3 runs (144 atoms): 25 to 34 s each on one H200.", "r²SCAN+rVV10 search for a lower electronic state in our DFT code, 3 runs (144 atoms): 131 to 484 s each on 16 vCPUs (AMD EPYC).", "screened hybrid single point in our DFT code (144 atoms): 35 s on one H200.", "screened hybrid single point with a search for a lower electronic state in our DFT code, 3 runs (144 atoms): 33 to 78 s each on one H200.", "rev-vdW-DF2 single point in our DFT code (144 atoms): 20 s on 16 vCPUs (AMD EPYC).", "rev-vdW-DF2 relaxation with a search for a lower electronic state in our DFT code, 3 runs (144 atoms): 92 to 187 s each on 16 vCPUs (AMD EPYC).", "r²SCAN+rVV10 spin–orbit single point in our DFT code (144 atoms): 10 s on one H100.", "r²SCAN+rVV10 spin–orbit single point with a search for a lower electronic state in our DFT code, 3 runs (144 atoms): 11 to 24 s each on one H200.", "HSE06 search for a lower electronic state in our DFT code (144 atoms): 1,640 s on 16 vCPUs (Intel Xeon)."]}